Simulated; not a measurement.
{"formula": "CuAg4Au5", "space_group": "P4/mmm", "property": "Mössbauer parameters", "of": {"nucleus": "197Au"}, "method": {"name": "r²SCAN", "program": "dft", "known_error": "Those of linear gold(I) were 11 to 38% too small, and those of square-planar gold(III) up to 1.9 mm/s off, most of all where the measured one is near zero."}, "notes": ["Spin–orbit coupling is left out, which can move the gradients at and beside Au. In our tests it moved some heavy elements' by next to nothing, and Bi's in Bi₂Se₃ by over half."], "caution": "Some of these results are doubtful; see the notes after them.", "values": {"sites": {"Au1": {"isomer_shift_mm_per_s": null, "quadrupole_splitting_mm_per_s": 0.68, "Vzz_1e21_V_per_m2": 6.37, "asymmetry": 0, "Vzz_axis": "along c"}, "Au2": {"isomer_shift_mm_per_s": null, "quadrupole_splitting_mm_per_s": 0.65, "Vzz_1e21_V_per_m2": 6.11, "asymmetry": 0, "Vzz_axis": "along c"}, "Au3": {"isomer_shift_mm_per_s": null, "quadrupole_splitting_mm_per_s": 0.64, "Vzz_1e21_V_per_m2": 6.06, "asymmetry": 0, "Vzz_axis": "along c"}}}, "structure": {"cell": {"a": 2.888, "c": 20.134}, "sites": [["Cu", "1a", 0, 0, 0], ["Ag", "2g", 0, 0, 0.19], ["Ag", "2g", 0, 0, 0.3967], ["Au", "1d", 0.5, 0.5, 0.5], ["Au", "2h", 0.5, 0.5, 0.086], ["Au", "2h", 0.5, 0.5, 0.2933]], "relaxed_in": "r²SCAN", "starting_structure": "a calculated one from the Alexandria database"}, "ground_state": {"method": "r²SCAN", "program": "dft", "energy_above_hull_meV_per_atom": 0, "magnetic_order": "none"}, "notes_on_the_results": {"notes": ["The parameters are for atoms at rest. Velocities are for the γ ray of 77.3 keV. The splitting has the sign of eQVzz, for the ground level's tabulated quadrupole moment Q of +547 mb (Stone, IAEA, INDC(NDS)-0833, 2021). A site's number counts its element's sites in the structure's order.", "At Au1 the isomer shift comes out as +0.66 mm/s.", "At Au1, a coarser mesh of k-points changes the quadrupole splitting by 0.05 mm/s.", "At Au2 the isomer shift comes out as +1.10 mm/s.", "At Au2, a coarser mesh of k-points changes the quadrupole splitting by 0.05 mm/s.", "At Au3 the isomer shift comes out as +0.66 mm/s.", "At Au3, a coarser mesh of k-points changes the quadrupole splitting by 0.05 mm/s.", "By Löwdin's projections in the DFT code, Au1's d orbitals hold 9.79 electrons, and dxy + dx²−y² − (dxz + dyz)/2 − dz² is −0.01, with z along the axis of Vzz; Au2's d orbitals hold 9.77 electrons, and dxy + dx²−y² − (dxz + dyz)/2 − dz² is −0.01, with z along the axis of Vzz; Au3's d orbitals hold 9.79 electrons, and dxy + dx²−y² − (dxz + dyz)/2 − dz² is −0.01, with z along the axis of Vzz. These counts move charge from anions to cations, so they compare only between sites with like neighbours, and to about 0.03 electron. A positive imbalance makes Vzz more positive, but uneven p orbitals, which aren't counted, often outweigh it.", "The isomer shift is against a source in Pt, from the density at the nucleus by a straight line that is fitted to the measured shifts of 12 sites. It misses those by nearly a fifth of their range, so the shift isn't given as a value."]}, "run_times": {"this_property": ["r²SCAN single point with electric field gradients (10 atoms, 2,352 k-points): 2.3 min on 4 vCPUs (Intel Xeon).", "r²SCAN single point with electric field gradients on a coarser k-mesh as a check (10 atoms, 1,156 k-points): 40 s on 4 vCPUs (Intel Xeon).", "r²SCAN single point (10 atoms, 576 k-points): 42 s on 4 vCPUs (AMD EPYC).", "Together these used 15 vCPU-minutes."]}}